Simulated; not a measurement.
{"formula": "La2B4O9", "space_group": "P-1", "property": "lattice thermal conductivity", "of": {"temperature_K": 600}, "method": {"name": "the phonons' Boltzmann equation with three-phonon, four-phonon and isotope scattering, and wave-like tunnelling between branches, on forces from r²SCAN", "program": "The DFT code, phono3py 4.13 and FourPhonon 1.3, with our own scripts for the force constants", "known_error": "In our test of r²SCAN near 300 K on 44 crystals that are bonded in three dimensions, it lay typically 13% above single crystals' measured values and 50% above polycrystals', and one in ten was off by a factor of 2."}, "notes": ["The crystal is taken as perfectly ordered, and any mixing of its elements on one kind of site, as in a solid solution, would usually lower the conductivity, and greatly if their masses differ widely.", "The conductivity is a mean over directions, for the perfect lattice as it is at 0 K, whether or not that survives to this temperature.", "The force constants were fitted to the forces in 142 randomly displaced supercells, with Born charges found by perturbation theory with r²SCAN.", "The strongest bonds set the cubic forces' share, which says little of a loosely held atom.", "The carriers' medians are weighted by the heat that each mode carries, and that of the free path needn't be the product of the other two. These medians follow whichever modes still carry the heat, so more scattering can raise them.", "Branches are counted from the lowest at each wavevector.", "The phonons' mesh has 175 wavevectors, and a listed mode's share of the heat is that of all its equivalent wavevectors together. The modes nearest Γ also stand for the longer waves that the mesh misses, so their shares, and those of the lowest frequencies, depend on the mesh.", "Tunnelling between branches is in the conductivity, and is left out of the shares of the heat and of the medians.", "An element's sites are numbered in the order in which the structure lists them.", "Wavevectors q are in the reciprocal axes of the conventional cell.", "The remaining notes are on the crystal's structure and ground state.", "The gap in r²SCAN is typically 20 to 30% too narrow, by our tests."], "values": {"conductivity_W_per_m_K": 3.1, "conductivity_by_axis_W_per_m_K": {"a": 3.6, "b": 2.8, "c": 3.0}, "principal_conductivities_W_per_m_K": [2.4, 3.1, 3.7], "isotopically_pure_conductivity_W_per_m_K": 3.1, "conductivity_in_100_nm_grains_W_per_m_K": 2.4, "conductivity_by_axis_within_one_100_nm_grain_W_per_m_K": {"a": 2.9, "b": 2.2, "c": 2.4}, "frequency_below_which_heat_is_carried_in_100_nm_grains_cm-1": {"50%": 73, "90%": 351}, "percent_of_heat_by_the_lowest_three_branches_in_100_nm_grains": 72, "lattice_thermal_diffusivity_mm2_per_s": 0.92, "isochoric_heat_capacity_MJ_per_m3_K": 3.34, "heat_carriers": {"median_free_path_nm": 26, "median_speed_km_per_s": 3.6, "median_lifetime_ps": 6.0, "percent_of_heat_capacity_that_carries_half_the_heat": 0.35}, "frequency_below_which_heat_is_carried_cm-1": {"50%": 64, "90%": 244}, "percent_of_heat_by_frequency_cm-1": {"0 to 100": 79, "100 to 200": 10, "200 to 300": 3, "300 to 400": 2, "400 to 500": 2, "500 to 600": 1, "over 600": 4}, "percent_of_heat_by_branch": {"1": 28, "2": 28, "3": 23, "4": 1, "5": 1, "6": 1, "7 to 90": 19}, "modes_that_carry_the_most_heat": [{"branch": 3, "at": "q = (1/7, 0, 0)", "equivalent_wavevectors": 2, "frequency_cm-1": 55, "speed_km_per_s": 7.0, "lifetime_ps": 12, "percent_of_heat": 5.5}, {"branch": 2, "at": "q = (1/7, 0, 0)", "equivalent_wavevectors": 2, "frequency_cm-1": 33, "speed_km_per_s": 4.4, "lifetime_ps": 26, "percent_of_heat": 4.7}, {"branch": 3, "at": "q = (1/7, 0, −1/5)", "equivalent_wavevectors": 2, "frequency_cm-1": 80, "speed_km_per_s": 6.6, "lifetime_ps": 6.7, "percent_of_heat": 3.0}, {"branch": 1, "at": "q = (0, 1/5, 0)", "equivalent_wavevectors": 2, "frequency_cm-1": 37, "speed_km_per_s": 3.6, "lifetime_ps": 18, "percent_of_heat": 3.0}, {"branch": 2, "at": "q = (0, 0, 1/5)", "equivalent_wavevectors": 2, "frequency_cm-1": 35, "speed_km_per_s": 3.9, "lifetime_ps": 17, "percent_of_heat": 2.8}, {"branch": 3, "at": "q = (0, 0, 1/5)", "equivalent_wavevectors": 2, "frequency_cm-1": 63, "speed_km_per_s": 6.6, "lifetime_ps": 5.4, "percent_of_heat": 2.6}, {"branch": 1, "at": "q = (0, 0, 1/5)", "equivalent_wavevectors": 2, "frequency_cm-1": 33, "speed_km_per_s": 4.2, "lifetime_ps": 13, "percent_of_heat": 2.6}, {"branch": 3, "at": "q = (0, 1/5, 0)", "equivalent_wavevectors": 2, "frequency_cm-1": 65, "speed_km_per_s": 5.8, "lifetime_ps": 6.0, "percent_of_heat": 2.5}], "heat_capacity_weighted_anharmonic_linewidth_percent_of_frequency": 2.7, "cubic_forces_at_classical_thermal_displacements_percent_of_harmonic": 16, "four_phonon_percent_of_heat_carrying_phonons_scattering": 8, "tunnelling_percent_of_conductivity": 20}, "structure": {"cell": {"a": 6.348, "b": 6.722, "c": 7.707, "alpha": 101.7, "beta": 96.57, "gamma": 102.61}, "sites": [["La", "2i", 0.0414, 0.0936, 0.2811], ["La", "2i", 0.3853, 0.679, 0.3565], ["B", "2i", 0.1291, 0.3574, 0.6579], ["B", "2i", 0.1632, 0.6689, 0.9239], ["B", "2i", 0.2233, 0.3352, 0.9804], ["B", "2i", 0.4928, 0.1568, 0.1824], ["O", "2i", 0.008, 0.7734, 0.0132], ["O", "2i", 0.0485, 0.5327, 0.7508], ["O", "2i", 0.0676, 0.8102, 0.4337], ["O", "2i", 0.257, 0.2675, 0.7957], ["O", "2i", 0.2688, 0.5605, 0.0341], ["O", "2i", 0.2764, 0.4061, 0.5319], ["O", "2i", 0.3181, 0.8494, 0.8849], ["O", "2i", 0.353, 0.2763, 0.1308], ["O", "2i", 0.4389, 0.0586, 0.3161]], "relaxed_in": "r²SCAN", "starting_structure": "a calculated one from the Materials Project"}, "ground_state": {"method": "r²SCAN", "program": "dft", "energy_above_hull_meV_per_atom": 5, "magnetic_order": "none"}, "notes_on_the_results": {"notes": ["The direction of the lowest principal value lies 31° from the normal to a and c.", "The conductivity would be 7% higher without four-phonon scattering, and unchanged in the relaxation-time approximation.", "Our own correction for the longest sound waves, which phono3py's mesh samples poorly, gives 17% of the conductivity.", "The grains' walls are taken to scatter every phonon. The conductivity in grains includes 0.61 W/(m K) of tunnelling, which was calculated again with the walls' scattering added to the modes' widths. The values by axis within one grain include tunnelling.", "Tunnelling isn't calculated again for the mean values without four-phonon scattering and with one isotope of each element, but is held at 0.60 W/(m K).", "By the fitted force constants, the lowest optical mode at Γ is 103 cm⁻¹, with 96% of its kinetic energy on La (79% on La2 and 17% on La1); and the lowest mode of the waves that double the cell, at q = (0, 0, 1/2), is 73 cm⁻¹, with 83% of its kinetic energy on La (51% on La2 and 32% on La1) and 14% on O. A mode can be low because its atoms are heavy, so these shares needn't show which atom is held most loosely.", "A separate calculation of its harmonic spectrum, by frozen waves, found no imaginary mode at its own wavevectors."]}, "run_times": {"this_property": ["Drawing of randomly displaced supercells: 9 s on 4 vCPUs (AMD EPYC).", "r²SCAN single point, 146 runs: from 5 s (90 atoms, 4 k-points) to 48 s (150 atoms, 4 k-points) on 16 vCPUs, summing to 39 min.", "r²SCAN DFPT permittivity and Born charges with their ground state (30 atoms, 36 k-points, further k-points of its own for the field's response): 21 s on 16 vCPUs (Intel Xeon).", "phono3py and FourPhonon, phonon Boltzmann transport with three-phonon scattering and randomly sampled four-phonon processes, after a fit of force constants to given forces (30 atoms, 175 three-phonon q-points): 27 min on 32 vCPUs (Intel Xeon).", "Together these used 25 vCPU-hours."]}}